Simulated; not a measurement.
{"material": "amorphous Ga₀.₆Al₀.₄O₁.₅ on monolayer MoTe₂", "family": "amorphous insulators on monolayer channels", "design": {"channel": "MoTe2", "host": "Ga", "guest": "Al", "share": 0.4, "nitrogen": 0}, "what": "one cell of amorphous Ga₀.₆Al₀.₄O₁.₅", "formula": "Al20Ga30O75", "method": "Quenched from the melt with the learned potential PET-MAD, which also gave the vibrations, and relaxed with its cell in r²SCAN (our DFT code). The gap with vibrations is from one snapshot, so its difference from the gap at rest is noisy. A gap is at Γ. It passes over one filled level for every 20 anions, and up to as many empty ones that are spread over fewer than ten atoms. The optical permittivity is from r²SCAN in VASP.", "check_against_measurements": {"summary": "This method failed its check, against 20 barriers for holes by photoemission on MoS₂ and WS₂ of one or more layers. A change of insulator was 1.31 eV off (root mean square), where 0.5 was allowed and predicting no change gives 1.28. The values were 1.0 eV off, and the worst, one each of TiO₂ and ZnO, 2.5 eV. Three changes of channel on silica were 0.95 eV off, against 0.57. Six conduction edges by internal photoemission were from 0.4 eV too low to 1.4 eV too high. These figures are from before hydrogen was tethered to the anions in the melt. The channel's gap, which the barrier for electrons subtracts, is unchecked, as are the density, the permittivity and the bonds.", "properties": {}}, "caveats": ["By our own rule, a cell is partly crystallised if its cations' strongest Bragg peak is over half a perfect crystal's. Glassy ones have 0.15 to 0.4 of it, and some lie between.", "The hybrid's gaps of these glasses can miss those of real films by about 2 eV either way. Silica's is 9.9 eV against a measured 8.9 (Afanas'ev and Stesmans, 2000)."], "quench_ps": 13.8, "partly_crystallised": false, "density_g_cm3": 4.244, "optical_permittivity_zz": 3.131, "gap_ev": {"r2scan": 2.933, "hse06": 4.081, "dielectric_dependent_pbe0": 5.522, "dielectric_dependent_pbe0_with_vibrations": 5.286}, "cations": {"Al": {"anions_around": 4.35, "median_bond_angstrom": 1.791}, "Ga": {"anions_around": 4.433, "median_bond_angstrom": 1.87}}, "largest_force_left_ev_angstrom": 0.047, "structure_from_learned_potential": {"lattice_angstrom": [[11.476, 0.0, 0.0], [0.0, 11.476, 0.0], [0.0, 0.0, 11.476]], "sites_fractional": [["O", 0.0132, 0.6965, 0.3412], ["O", 0.7275, 0.3649, 0.0433], ["Ga", 0.44, 0.974, 0.9263], ["O", 0.4202, 0.1353, 0.8927], ["Ga", 0.6553, 0.7587, 0.8346], ["O", 0.4392, 0.4379, 0.6781], ["O", 0.5799, 0.348, 0.8184], ["Al", 0.8578, 0.2359, 0.4533], ["Al", 0.141, 0.1913, 0.7167], ["O", 0.3139, 0.7152, 0.726], ["O", 0.1978, 0.9544, 0.6332], ["O", 0.1897, 0.4833, 0.6399], ["Ga", 0.8912, 0.7836, 0.3078], ["Al", 0.2947, 0.4252, 0.7333], ["O", 0.7841, 0.3735, 0.4976], ["Al", 0.6094, 0.4477, 0.1002], ["O", 0.0376, 0.1577, 0.2253], ["Ga", 0.2785, 0.8257, 0.6014], ["O", 0.3119, 0.8298, 0.4225], ["Al", 0.2801, 0.198, 0.9175], ["O", 0.0037, 0.508, 0.5435], ["O", 0.3398, 0.5139, 0.8506], ["O", 0.1968, 0.2544, 0.5835], ["Ga", 0.6409, 0.8787, 0.4094], ["O", 0.0055, 0.296, 0.4643], ["O", 0.5555, 0.6302, 0.7725], ["Al", 0.0962, 0.6076, 0.6202], ["O", 0.2914, 0.9347, 0.9781], ["O", 0.7867, 0.8078, 0.435], ["O", 0.0846, 0.4209, 0.2451], ["O", 0.7757, 0.7394, 0.2025], ["Al", 0.083, 0.373, 0.5799], ["Ga", 0.2069, 0.7026, 0.0713], ["O", 0.3653, 0.7017, 0.9947], ["O", 0.0426, 0.3194, 0.7225], ["O", 0.1665, 0.5537, 0.1017], ["Al", 0.2967, 0.2246, 0.4713], ["Ga", 0.0267, 0.1826, 0.0672], ["O", 0.1195, 0.9413, 0.3851], ["O", 0.0313, 0.0212, 0.023], ["Ga", 0.2996, 0.1718, 0.2043], ["O", 0.5732, 0.7344, 0.3859], ["Ga", 0.6755, 0.6479, 0.2955], ["Ga", 0.9613, 0.3546, 0.8528], ["O", 0.8162, 0.6978, 0.8535], ["O", 0.6332, 0.9803, 0.5296], ["Ga", 0.8516, 0.5185, 0.495], ["O", 0.6262, 0.2108, 0.417], ["Ga", 0.7896, 0.0847, 0.9377], ["O", 0.3769, 0.3512, 0.4461], ["Ga", 0.1539, 0.7595, 0.3779], ["O", 0.3719, 0.435, 0.2151], ["Al", 0.9214, 0.9253, 0.0793], ["Ga", 0.4071, 0.7069, 0.3609], ["O", 0.5341, 0.5091, 0.9818], ["O", 0.8882, 0.0923, 0.4128], ["O", 0.796, 0.178, 0.5982], ["O", 0.0275, 0.3413, 0.0005], ["O", 0.2633, 0.2937, 0.8006], ["O", 0.8176, 0.2954, 0.2927], ["O", 0.8344, 0.4506, 0.8169], ["Ga", 0.0047, 0.7456, 0.8691], ["Ga", 0.1467, 0.9711, 0.9193], ["O", 0.4225, 0.6222, 0.5161], ["O", 0.3156, 0.0146, 0.2369], ["O", 0.5422, 0.899, 0.8313], ["Al", 0.2947, 0.659, 0.8643], ["Ga", 0.2751, 0.9868, 0.3938], ["O", 0.8211, 0.0107, 0.8029], ["O", 0.6112, 0.3585, 0.2263], ["O", 0.1551, 0.6978, 0.9186], ["Ga", 0.3487, 0.8858, 0.1454], ["Ga", 0.4635, 0.6922, 0.6552], ["O", 0.9389, 0.8535, 0.6182], ["Al", 0.4667, 0.3628, 0.3085], ["Ga", 0.5664, 0.9382, 0.673], ["Al", 0.8576, 0.5884, 0.7545], ["O", 0.5638, 0.4511, 0.4076], ["O", 0.4366, 0.7556, 0.2009], ["O", 0.9275, 0.9214, 0.2306], ["O", 0.0619, 0.8854, 0.8162], ["Ga", 0.9984, 0.0295, 0.327], ["O", 0.9434, 0.7873, 0.0171], ["O", 0.81, 0.6271, 0.6112], ["Al", 0.8094, 0.7879, 0.591], ["Ga", 0.6478, 0.1386, 0.5558], ["O", 0.36, 0.0889, 0.4755], ["Al", 0.7023, 0.388, 0.3616], ["Ga", 0.0207, 0.4796, 0.1035], ["O", 0.2187, 0.2253, 0.3366], ["O", 0.0094, 0.6271, 0.7511], ["O", 0.4486, 0.846, 0.6091], ["Ga", 0.641, 0.9805, 0.1318], ["O", 0.1556, 0.725, 0.5467], ["O", 0.8619, 0.1721, 0.0627], ["O", 0.4956, 0.9503, 0.0737], ["O", 0.7753, 0.539, 0.3536], ["O", 0.5978, 0.5812, 0.1752], ["O", 0.8566, 0.2315, 0.8359], ["O", 0.2307, 0.2023, 0.0629], ["O", 0.6843, 0.8156, 0.6814], ["Al", 0.5712, 0.133, 0.2969], ["Al", 0.8736, 0.1236, 0.717], ["Al", 0.5002, 0.4895, 0.8301], ["O", 0.2004, 0.8168, 0.174], ["Ga", 0.0689, 0.2826, 0.3197], ["O", 0.2596, 0.6292, 0.3348], ["O", 0.6553, 0.1684, 0.9196], ["O", 0.1727, 0.1117, 0.8488], ["O", 0.4442, 0.2114, 0.2615], ["O", 0.5577, 0.1144, 0.6891], ["O", 0.5963, 0.9753, 0.2914], ["O", 0.8924, 0.5528, 0.0578], ["Al", 0.7598, 0.252, 0.154], ["Al", 0.05, 0.94, 0.6677], ["O", 0.0195, 0.0938, 0.6791], ["O", 0.6565, 0.1387, 0.1681], ["Al", 0.5446, 0.1936, 0.8198], ["Ga", 0.727, 0.3278, 0.8868], ["Ga", 0.5077, 0.6686, 0.0689], ["Ga", 0.8082, 0.6886, 0.0422], ["Ga", 0.2343, 0.5018, 0.2412], ["Ga", 0.4569, 0.4661, 0.5238], ["O", 0.6472, 0.7302, 0.9961], ["O", 0.7712, 0.9544, 0.0428]]}, "structure_after_r2scan": {"lattice_angstrom": [[11.229, 0.116, 0.102], [0.116, 11.658, -0.036], [0.102, -0.036, 11.452]], "sites_fractional": [["O", 0.015, 0.696, 0.3361], ["O", 0.7294, 0.3648, 0.0419], ["Ga", 0.4399, 0.9745, 0.9333], ["O", 0.4182, 0.133, 0.9018], ["Ga", 0.655, 0.7578, 0.8347], ["O", 0.4441, 0.4385, 0.6761], ["O", 0.5741, 0.3449, 0.8223], ["Al", 0.8511, 0.2393, 0.4588], ["Al", 0.1413, 0.1911, 0.7156], ["O", 0.3136, 0.7129, 0.7243], ["O", 0.2009, 0.9508, 0.6168], ["O", 0.195, 0.4777, 0.6364], ["Ga", 0.8933, 0.7877, 0.3065], ["Al", 0.2975, 0.4228, 0.7351], ["O", 0.7788, 0.3796, 0.4974], ["Al", 0.6092, 0.4499, 0.0994], ["O", 0.0347, 0.1577, 0.2286], ["Ga", 0.2784, 0.8164, 0.5957], ["O", 0.3124, 0.8283, 0.4167], ["Al", 0.2759, 0.1987, 0.9199], ["O", 0.0084, 0.5049, 0.5392], ["O", 0.3387, 0.5147, 0.8498], ["O", 0.2011, 0.2513, 0.5843], ["Ga", 0.6374, 0.8779, 0.4137], ["O", 0.0027, 0.2935, 0.4689], ["O", 0.5585, 0.6289, 0.7725], ["Al", 0.1027, 0.6029, 0.6141], ["O", 0.2889, 0.9325, 0.9828], ["O", 0.7877, 0.8083, 0.436], ["O", 0.0837, 0.4205, 0.2444], ["O", 0.7771, 0.7435, 0.2011], ["Al", 0.0852, 0.3706, 0.5796], ["Ga", 0.2031, 0.7028, 0.0728], ["O", 0.3641, 0.7002, 0.9942], ["O", 0.0441, 0.3197, 0.7231], ["O", 0.1669, 0.5543, 0.1004], ["Al", 0.3003, 0.224, 0.4674], ["Ga", 0.0297, 0.1818, 0.0698], ["O", 0.1122, 0.9434, 0.3877], ["O", 0.0305, 0.021, 0.0231], ["Ga", 0.2945, 0.166, 0.2072], ["O", 0.5749, 0.7349, 0.3855], ["Ga", 0.6797, 0.6503, 0.2918], ["Ga", 0.961, 0.3579, 0.8552], ["O", 0.8231, 0.7012, 0.8505], ["O", 0.6347, 0.9794, 0.5343], ["Ga", 0.8533, 0.5193, 0.4938], ["O", 0.6189, 0.2078, 0.4232], ["Ga", 0.7917, 0.0871, 0.9417], ["O", 0.3765, 0.351, 0.4439], ["Ga", 0.1578, 0.7579, 0.3673], ["O", 0.3766, 0.4306, 0.2067], ["Al", 0.9222, 0.9257, 0.0805], ["Ga", 0.4105, 0.7042, 0.3585], ["O", 0.5366, 0.5122, 0.9805], ["O", 0.8763, 0.0968, 0.4148], ["O", 0.7894, 0.1858, 0.604], ["O", 0.0288, 0.3421, 0.0009], ["O", 0.2669, 0.2944, 0.8044], ["O", 0.8216, 0.2989, 0.2931], ["O", 0.8339, 0.4545, 0.8154], ["Ga", 0.0041, 0.75, 0.8623], ["Ga", 0.1464, 0.9716, 0.9163], ["O", 0.4242, 0.6215, 0.5153], ["O", 0.3079, 0.0126, 0.242], ["O", 0.5382, 0.8953, 0.8334], ["Al", 0.2943, 0.6591, 0.8637], ["Ga", 0.2688, 0.9857, 0.4045], ["O", 0.8219, 0.0171, 0.8032], ["O", 0.6164, 0.3567, 0.2229], ["O", 0.1524, 0.7, 0.9201], ["Ga", 0.3453, 0.8855, 0.1507], ["Ga", 0.4685, 0.6901, 0.6532], ["O", 0.9407, 0.855, 0.6178], ["Al", 0.4676, 0.3593, 0.3049], ["Ga", 0.5637, 0.9358, 0.6759], ["Al", 0.8626, 0.5885, 0.7527], ["O", 0.5615, 0.4529, 0.4003], ["O", 0.439, 0.7568, 0.1991], ["O", 0.9242, 0.9248, 0.232], ["O", 0.0674, 0.8866, 0.8099], ["Ga", 0.9916, 0.0333, 0.3291], ["O", 0.9452, 0.7904, 0.0161], ["O", 0.8135, 0.629, 0.6103], ["Al", 0.8129, 0.7871, 0.5903], ["Ga", 0.643, 0.1355, 0.5601], ["O", 0.366, 0.089, 0.4684], ["Al", 0.7065, 0.3974, 0.3572], ["Ga", 0.0214, 0.4783, 0.1019], ["O", 0.2154, 0.2286, 0.3379], ["O", 0.0163, 0.627, 0.7465], ["O", 0.4513, 0.8413, 0.6064], ["Ga", 0.6411, 0.9825, 0.1377], ["O", 0.1586, 0.7182, 0.539], ["O", 0.8622, 0.1748, 0.0638], ["O", 0.4947, 0.9525, 0.0796], ["O", 0.7798, 0.5413, 0.3511], ["O", 0.6005, 0.581, 0.1753], ["O", 0.8582, 0.2355, 0.8361], ["O", 0.2208, 0.1974, 0.0657], ["O", 0.6849, 0.8137, 0.6826], ["Al", 0.5662, 0.1281, 0.3058], ["Al", 0.8721, 0.1286, 0.7181], ["Al", 0.502, 0.4901, 0.8292], ["O", 0.1971, 0.8113, 0.1825], ["Ga", 0.0605, 0.2849, 0.3193], ["O", 0.2659, 0.6246, 0.33], ["O", 0.6537, 0.1703, 0.9248], ["O", 0.1733, 0.1117, 0.8466], ["O", 0.4425, 0.2102, 0.2586], ["O", 0.5526, 0.1106, 0.696], ["O", 0.5917, 0.9733, 0.2969], ["O", 0.8918, 0.5546, 0.0567], ["Al", 0.7546, 0.2539, 0.1574], ["Al", 0.0514, 0.9426, 0.6625], ["O", 0.0209, 0.0951, 0.6762], ["O", 0.6592, 0.1362, 0.1787], ["Al", 0.5414, 0.1924, 0.8255], ["Ga", 0.7244, 0.3261, 0.8874], ["Ga", 0.5087, 0.6687, 0.0681], ["Ga", 0.8116, 0.6916, 0.0415], ["Ga", 0.2364, 0.4995, 0.2369], ["Ga", 0.4544, 0.466, 0.5208], ["O", 0.6487, 0.7307, 0.9955], ["O", 0.7713, 0.9574, 0.0426]]}, "run_times": ["r²SCAN and HSE06 on the channel in our DFT code, 2 runs (3 to 12 atoms): 17 to 235 s each on 16 vCPUs (AMD EPYC, Intel Xeon).", "melt, quench and vibrations of the glass with PET-MAD, 6 runs (125 atoms): 1,431 to 3,516 s each on 4 vCPUs (AMD EPYC, Intel Xeon).", "r²SCAN relaxation of the glass in our DFT code, 6 runs (125 atoms): 185 to 654 s each on 16 vCPUs (AMD EPYC, Intel Xeon).", "levels of the glass in our DFT code, once with HSE06 and twice with dielectric-dependent PBE0, 6 runs (125 atoms): 289 to 630 s each on 16 vCPUs (AMD EPYC, Intel Xeon).", "melt and quench of the film with PET-MAD, 16 runs (182 atoms): 1,512 to 4,133 s each on 4 vCPUs (AMD EPYC, Intel Xeon).", "relaxation of the sheet on the film with PET-MAD and D3, 16 runs (218 atoms): 268 to 1,009 s each on 4 vCPUs (AMD EPYC, Intel Xeon).", "r²SCAN+rVV10 relaxation of the stack in our DFT code, 16 runs (218 atoms): 98 to 189 s each on 16 vCPUs (AMD EPYC, Intel Xeon)."]}